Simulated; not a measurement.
{"formula": "Nb6MnAl", "space_group": "Pm-3", "property": "relaxed structure and formation energy", "method": {"name": "r²SCAN", "program": "dft", "known_error": "On magnetic metals in our tests, it missed measured formation enthalpies by 0.08 eV per atom and volumes by 2% on average. Its competing phases and elements may have used any of our builds. Put on one zero, their energies agreed within 0.13 meV per atom in nine of ten, but about one magnetic run in fifty ended in another state."}, "notes": ["A learned potential took the relaxation's first steps, and DFT finished it. No distortion of lower symmetry was looked for, except any that an order of spins or orbitals brings, so the crystal may be unstable against one.", "The hull is built from a list of measured and predicted phases of these elements, in the same method. Most of those were relaxed by a learned potential and then loosely by DFT, which in a few left the potential's cell as it was.", "In our tests the cohesive energies of 22 transition metals missed by 0.4 eV per atom on average, and a compound carries its elements' errors in proportion.", "The states at the Fermi level are averaged over about 0.1 eV.", "The formation energy is relative to bcc Nb, antiferromagnetic δ-Mn (lower in r²SCAN than its usual form) and fcc Al.", "Our list of phases has no other structure of this formula, so none was compared.", "r²SCAN can give a metal moments that are too large, or that the real one lacks, and can choose the wrong order."], "values": {"formation_energy_eV_per_atom": -0.141, "energy_above_hull_meV_per_atom": 0, "cohesive_energy_eV_per_atom": 5.82, "band_gap_eV": 0.0, "states_at_fermi_level_per_eV_per_atom": 0.65, "unenhanced_sommerfeld_coefficient_mJ_per_K2_per_mol_of_atoms": 1.53, "density_g_per_cm3": 7.69, "volume_Å3_per_atom": 17.27, "magnetic_order": "ferrimagnetic", "kind_of_order_is_decided_in_this_method": true, "net_moment_μB_per_formula_unit": 0.41, "dimensions_of_bonding": 3, "is_polar": false, "nearest_neighbours_Å": {"Nb–Nb": 2.54, "Nb–Mn": 2.88, "Nb–Al": 2.9}, "neighbours": {"Nb": "10 Nb (1 at 2.54, 1 at 2.62 and 8 at 3.17 Å), 2 Mn at 2.88 Å and 2 Al at 2.90 Å", "Mn": "12 Nb at 2.88 Å [icosahedron]", "Al": "12 Nb at 2.90 Å [icosahedron]"}, "lowest_mixture_of_other_formulas": [{"formula": "Nb", "share_of_atoms": 0.438}, {"formula": "Nb2Al", "space_group": "P4_2/mnm", "share_of_atoms": 0.375, "formation_energy_eV_per_atom": -0.349, "structure_is_from": "the Materials Project"}, {"formula": "NbMn2", "space_group": "Ama2", "share_of_atoms": 0.188, "formation_energy_eV_per_atom": -0.037}], "energy_above_that_mixture_meV_per_atom": -4}, "structure": {"cell": {"a": 5.169}, "sites": [["Nb", "6f", 0.2462, 0, 0.5], ["Mn", "1a", 0, 0, 0], ["Al", "1b", 0.5, 0.5, 0.5]], "relaxed_in": "r²SCAN", "before_relaxation": {"source": "a calculated one from the Alexandria database", "space_group": "Pm-3", "cell": {"a": 5.164}, "sites": [["Nb", "6f", 0.2451, 0, 0.5], ["Mn", "1a", 0, 0, 0], ["Al", "1b", 0.5, 0.5, 0.5]]}}, "run_times": {"relaxation_and_ground_state": ["The learned potential PET-OMat, first guess at the structure, which DFT may not use (8 atoms): 10 s on 4 vCPUs (AMD EPYC).", "r²SCAN single point, 5 runs (spin-polarised): from 7 s (8 atoms, 5×5×5 k-mesh) to 19 s (8 atoms, 686 k-points) on 4 vCPUs, summing to 53 s.", "r²SCAN single point, 5 runs (spin-polarised): from 10 s (16 atoms, 128 k-points, light settings) to 67 s (32 atoms, 64 k-points, light settings) on 16 vCPUs, summing to 2.8 min.", "r²SCAN relaxation, 4 runs (spin-polarised): from 7 s (8 atoms, 250 k-points, 5 steps) to 2.1 min (32 atoms, 160 k-points, 4 steps) on 16 vCPUs, summing to 4.3 min.", "r²SCAN single point with band energies (8 atoms, 686 k-points, bands at 100 k-points, spin-polarised): 9 s on 16 vCPUs (AMD EPYC).", "Together these used 2.0 vCPU-hours."]}}